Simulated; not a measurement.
{"formula": "Y2Co7B3", "space_group": "P6/mmm", "property": "magnetic moments under pressure", "method": {"name": "r²SCAN, from cells of slightly less and more volume with the shape and atoms relaxed, at 0 K", "program": "dft", "known_error": "In our tests of r²SCAN on three strongly magnetic metals, the net moment's fall with pressure was within 12% of the measured one in two of them, but three times too small in YFe₂, and in 29 crystals whose d ln m/d ln V was 1 or more, another meta-GGA found no magnetic order in half, and typically differed by a factor of two in the rest."}, "notes": ["The remaining notes are on the crystal's structure and ground state.", "r²SCAN puts the magnetic metals Cr, Fe and Co too low in energy beside many of their compounds, so one that has been made can seem unstable, most of all where that element is among its competing phases.", "r²SCAN can give a metal moments that are too large, or that the real one lacks, and can choose the wrong order."], "caution": "Some of these results are doubtful; see the notes after them.", "structure": {"cell": {"a": 5.031, "c": 12.615}, "sites": [["Y", "1a", 0, 0, 0], ["Y", "1b", 0, 0, 0.5], ["Y", "2e", 0, 0, 0.2638], ["Co", "2c", "1/3", "2/3", 0], ["Co", "6i", 0.5, 0, 0.1532], ["Co", "6i", 0.5, 0, 0.385], ["B", "2d", "1/3", "2/3", 0.5], ["B", "4h", "1/3", "2/3", 0.2707]], "relaxed_in": "r²SCAN", "starting_structure": "a calculated one from the Materials Project"}, "values": {"log_moment_slope_with_log_volume": 1.08, "hydrostatic_bulk_modulus_GPa": 190}, "ground_state": {"method": "r²SCAN", "program": "dft", "energy_above_hull_meV_per_atom": 44, "magnetic_order": "ferromagnetic"}, "notes_on_the_results": {"notes": ["With 2% less and more volume (steps of 0.02 in ln V), and the shape and atoms relaxed, in the same magnetic order, the pressure changes by +3.96 and −3.64 GPa, which is a bulk modulus of 190 GPa. Each 1% of volume changes a by 0.34% and c by 0.33%.", "The integral of the spin density's size, which is 0.67 μB per atom, changes by −2.22% when squeezed and by +2.09% when stretched, so d ln m/d ln V is 1.08. The net moment changes by −0.082 and +0.071 μB per formula unit.", "Its elastic constants didn't settle whether the structure is mechanically stable, and these results are for it with its symmetry kept."]}, "run_times": {"this_property": ["r²SCAN relaxation in a fixed cell, 5 runs (24 atoms, 400 k-points, spin-polarised): from 2.1 min (1 step) to 5.8 min (5 steps) on 16 vCPUs (AMD EPYC), summing to 22 min."]}}